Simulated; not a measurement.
{"formula": "NaBaY(BO3)2", "space_group": "R-3", "property": "relaxed structure and formation energy", "method": {"name": "r²SCAN", "program": "dft", "known_error": "On oxides and halides in our tests, it missed measured formation enthalpies by 0.07 eV per atom and volumes by 1% on average. Its competing phases and elements may have used any of our builds. Put on one zero, their energies agreed within 0.13 meV per atom in nine of ten, but about one magnetic run in fifty ended in another state."}, "notes": ["The hull is built from a list of measured and predicted phases of these elements, in the same method. Most of those were relaxed by a learned potential and then loosely by DFT, which in a few left the potential's cell as it was.", "In our tests the cohesive energies of 22 transition metals missed by 0.4 eV per atom on average, and a compound carries its elements' errors in proportion.", "A label such as Y1 counts that element's sites, in the structure's order.", "Our list of phases has no other structure of this formula, so none was compared.", "The relaxed crystal is itself among the listed phases, one from the Materials Project.", "The gap in r²SCAN is typically 20 to 30% too narrow, by our tests."], "structure": {"cell": {"a": 5.345, "c": 35.929}, "sites": [["Na", "6c", 0, 0, 0.1172], ["Ba", "6c", 0, 0, 0.3984], ["Y", "3a", 0, 0, 0], ["Y", "3b", 0, 0, 0.5], ["B", "6c", 0, 0, 0.2062], ["B", "6c", 0, 0, 0.294], ["O", "18f", 0.0421, 0.4609, 0.8727], ["O", "18f", 0.0369, 0.5166, 0.3729]], "relaxed_in": "r²SCAN", "before_relaxation": {"source": "a calculated one from the Materials Project", "space_group": "R-3", "cell": {"a": 5.422, "c": 36.297}, "sites": [["Na", "6c", 0, 0, 0.1147], ["Ba", "6c", 0, 0, 0.3982], ["Y", "3a", 0, 0, 0], ["Y", "3b", 0, 0, 0.5], ["B", "6c", 0, 0, 0.2067], ["B", "6c", 0, 0, 0.294], ["O", "18f", 0.0372, 0.5046, 0.8733], ["O", "18f", 0.0379, 0.5188, 0.3728]]}}, "values": {"formation_energy_eV_per_atom": -3.018, "energy_above_hull_meV_per_atom": 12, "cohesive_energy_eV_per_atom": 6.35, "band_gap_eV": 4.59, "gap_is_direct": true, "least_direct_gap_eV": 4.59, "density_g_per_cm3": 4.11, "volume_Å3_per_atom": 13.47, "magnetic_order": "none", "dimensions_of_bonding": 3, "is_polar": false, "nearest_neighbours_Å": {"B–O": 1.37, "Y–O": 2.23, "Na–O": 2.39, "Ba–O": 2.82}, "neighbours": {"Na": "6 O (3 at 2.39 and 3 at 3.02 Å) [3 more O at 3.27 Å]", "Ba": "9 O (3 at 2.82, 3 at 2.84 and 3 at 2.85 Å)", "Y1": "6 O at 2.23 Å [YO₆ octahedron, angles 84 to 96°]", "Y2": "6 O at 2.26 Å [YO₆ octahedron, angles 85 to 95°]", "B1 and B2": "3 O at 1.37 to 1.39 Å", "O1": "1 B at 1.39 Å, 1 Y at 2.26 Å, 2 Na at 2.39 and 3.02 Å and 1 Ba at 2.85 Å", "O2": "1 B at 1.37 Å, 1 Y at 2.23 Å and 2 Ba at 2.82 and 2.84 Å"}, "shortest_distances_of_other_pairs_Å": {"Na–B": 3.11, "Na–Y": 3.56, "Na–Ba": 3.61, "Ba–Y": 3.65}, "lowest_mixture_of_other_formulas": [{"formula": "NaBaBO3", "space_group": "C2/m", "share_of_atoms": 0.545, "formation_energy_eV_per_atom": -2.741, "structure_is_from": "the Materials Project"}, {"formula": "YBO3", "space_group": "Cmcm", "share_of_atoms": 0.455, "formation_energy_eV_per_atom": -3.377, "structure_is_from": "the Materials Project"}], "energy_above_that_mixture_meV_per_atom": 12}, "notes_on_the_results": {"notes": ["DFT reaches this structure both by itself and after a learned potential has taken the relaxation's first steps. No distortion of lower symmetry was looked for, except any that an order of spins or orbitals brings, so the crystal may be unstable against one.", "Through its 6 O, Na shares edges with 3 Ba, 3 Y and 3 B, and corners with 6 Na (Na–O–Na 162°). Through its 9 O, Ba shares a face with 1 Y, edges with 3 Na, 3 Y and 3 B, and corners with 6 Ba and 3 B. Through its 6 O, Y1 shares edges with 6 Ba, and corners with 6 B. Through its 6 O, Y2 shares faces with 2 Ba, edges with 6 Na, and corners with 6 B. Through its 3 O, B1 shares edges with 3 Na, and corners with 3 Ba and 3 Y. Through its 3 O, B2 shares edges with 3 Ba, and corners with 3 Y.", "The formation energy is relative to bcc Na, bcc Ba, hcp Y (ferromagnetic in r²SCAN, unlike the real metal; the moments lower that metal by about 40 meV per Y atom), α-rhombohedral B and O₂ molecules.", "No moments survive from a start with parallel spins.", "The band gap is direct, at Γ. The valence bands are as high at the zone-boundary point k = (0, 0, 1.5), to within 0.01 eV. Here k is in the reciprocal axes of the conventional cell."]}, "run_times": {"relaxation_and_ground_state": ["The learned potential PET-MAD, first guess at the structure, which DFT may not use (22 atoms): 24 s on 4 vCPUs (AMD EPYC).", "r²SCAN single point, 3 runs (22 atoms): from 11 s (49 k-points, spin-polarised) to 16 s (196 k-points) on 4 vCPUs, summing to 39 s.", "r²SCAN relaxation, 2 runs (22 atoms, 6 steps): 13 s (49 k-points) and 15 s (25 k-points) on 4 vCPUs.", "r²SCAN single point with band energies, 2 runs (22 atoms, 49 k-points): 8 s (bands at 7 k-points) and 17 s (bands at 62 k-points) on 4 vCPUs.", "Together these used 7.7 vCPU-minutes."]}}